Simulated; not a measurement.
{"film": "amorphous In–Ga oxide (In:Ga = 3:1)", "defect": "an added O₂ molecule", "series": "O₂ molecules in amorphous In–Ga oxide (In:Ga = 3:1), from site to site", "method": "Plane-wave PAW DFT in our DFT code, at the one k-point (¼, ¼, ¼) and at the film's own fixed lattice. r²SCAN found the structures, with the middle of a smooth cutoff at 330 eV in the searches and then at 540 eV. HSE06, DD-PBE0 and HISS are single points at those structures, at 510 eV. DD-PBE0 has 1/ε∞ = 0.255 of exact exchange, by the film's calculated ε∞, and HISS is a double range-separated hybrid. An even number of electrons was relaxed without spin, and then tested for a lower magnetic state in r²SCAN, but not in the hybrids. \"HSE06, relaxed\" is no single point, but has each structure converged again in HSE06. At each charge DFT relaxed starting structures about the site. Where a first round of those gave a form of the wanted sort, with an even number of electrons, a learned potential proposed more. The lowest form of that sort was taken, which needn't be the lowest in the cell. Where hops were searched, it then settled, step by step, into any lower minimum that it reaches with its charge kept, either over less than 0.2 eV or, if that minimum is no hop away, by a way no higher than its lowest hop. The film wasn't annealed about it. The two added O stay bonded: as a molecule at 0, a superoxide at −1 and a peroxide at −2. Unlike other even forms, the molecule was relaxed with spin, as a triplet, and has to keep at least 1.4 of its spin of 2 on its own atoms. Two separate added O may lie lower, and so may the charge −4, as two oxide ions. The first starts lay within about 3.5 Å of the chosen O, and were followed wherever they relaxed to. No dispersion correction was added, which would lower a molecule's energy in the film. Its turning and rattling are treated as harmonic vibrations, which is crude in a wide void. A formation energy has the Fermi level at the same method's conduction edge, counts O from ½O₂ at rest, and has Kumagai and Oba's correction for a charge's images. A level (q/q′) is the Fermi level at which those charges' lowest forms tie. Unless they say otherwise, levels are counted from the same method's conduction edge in the perfect cell, with its atoms at rest, so a positive one is in the band. The valence edge is that cell's highest filled level, and a level under it means that the holes would rather be in the band. Two charges' forms may lie at different places, and what is calculated from both then includes the energy of that move. The edges are from a 2×2×2 mesh through Γ. Electrons that spread over more than a quarter of the atoms are the band's, and give no value. Atoms' charges and spins, lengths and harmonic wavenumbers are r²SCAN's, the last with all but the defect's own atoms held. A free energy adds the ideal gases, those atoms' modes and an O₂'s spin states, less the chosen O's three modes for each O of the film that those atoms include or replace, and no other change in the film's vibrations or edges. To see whether the glass itself had relaxed, each of r²SCAN's forms was undone and relaxed, which can miss a gain. A form one hop away wasn't, and may include one. It's the end of a hop that was recorded, and others may end lower. In, Ga and Zn count as bonded to O, F or N within 2.65, 2.35 and 2.5 Å, and to Cl within 0.35 more. Two anions are bonded within 2.1 Å, or 2.3 with Cl. A metal's count of O leaves out an added O₂. Its bond to O is broken or made if it passes that length by 0.15 Å on both sides. Coordinates are in Å from the middle of the defect's anions, or from the O that has most of a lone hole, as are a form's distances to the chosen site and to other forms. The film's change leaves out any atom that is added or taken out, with its bonds.", "film's_making": "The film is modelled by 8 cubic, periodic and stoichiometric cells of 180 atoms, with no surface and no hydrogen of their own. A learned potential cooled each from a melt, at 10 K/ps from 1,900 to 700 K, at no pressure. r²SCAN relaxed the cells to zero pressure, though a cube keeps a shear stress of about 1 GPa, and aged them: it put a vacancy (neutral, and +2) or a proton at each O, or a hydride beside each metal atom, relaxed, undid that and relaxed again, and kept any form that was over 0.04 eV lower with no O–O or metal–metal bond. A wider search can still find lower ones. A sputtered or ALD film isn't made so, and its structure may differ.", "known_errors": "At 30 sites of ten such defects in three compositions, r²SCAN's search was repeated with up to twice the starts and other random shakes. Of their 55 forms, 51 kept their energy within 0.05 eV. The other four differed by 0.3 to 0.5 eV (20 to 35% of r²SCAN's mean gap), two each way, so a search can miss a lower form. In cells four times as large, relaxed again in r²SCAN at the lower cutoff and with no new search, 55 formation energies moved by 0.13 eV, and 39 levels by 0.12 (root mean squares; both about 9% of that gap). Those of charged added O, of two holes and of two trapped electrons moved by up to 0.5. At the same structures, 16 r²SCAN levels differed in VASP by 0.04 eV, and 47 formation energies by 0.08 (root mean squares; 3 and 6% of that gap). From each method's conduction edge, 27 two-electron levels of added O, and of N, F or Cl in an O's place, lay on average 0.60 eV higher in r²SCAN than in the RPA with G₀W₀'s edge, and 0.42 higher in HSE06 (20 and 14% of G₀W₀'s gap). DD-PBE0's and HISS's differed from the RPA's by 2 and 4% of it (root mean squares).", "lab_check": "No energy or level of this defect in an amorphous film was compared with a measurement, so those and their trends with composition are unchecked. We found no sound measured energy of a peroxide of In, Ga or Zn. In crystals, the enthalpies of making Li₂O₂, SrO₂ and BaO₂ from their metals' oxides and O₂ were compared with measured ones, at 298 K and with r²SCAN's harmonic modes. HSE06's were too high by 0.29 eV for each added O (a root mean square; 49% of their size), which misses our bar of 0.2 eV, DD-PBE0's by 49%, HISS's by 41% and r²SCAN's by 27%. HSE06's changes between metals were off by 17% of the measured changes, within our bar of 50%. HSE06's gap of amorphous InGaZnO₄ is 21% under measured ones, and DD-PBE0's and HISS's are 8 to 9% over.", "cell": {"atoms": "In54 Ga18 O108", "side_Å": 13.36, "film's_density_g/cm³": 6.51}, "site": "cell 2, site 149, an O that was chosen beside its cell's widest void", "cell's_gap_eV": {"r²SCAN": 1.31, "HSE06": 2.28, "DD-PBE0": 3.02, "HISS": 3.21, "HSE06, relaxed": 2.39}, "calculated_static_permittivity_in_the_correction": 15.0, "charges": [{"charge": "0", "starting_structures": "28, of which 3 shared their charge with a band, or had another spin on the molecule", "it_is": "a triplet O₂ molecule", "bonds": ["O–O at 1.210 Å"], "its_anions": [{"atom": "O", "its_metals_(and_how_many_O_each_has)": "none", "Bader_charge_e": -0.04, "spin": 0.91}, {"atom": "O", "its_metals_(and_how_many_O_each_has)": "none", "Bader_charge_e": -0.09, "spin": 0.89}], "from_the_chosen_site_Å": 2.22, "film's_change": {"furthest_move": "O by 0.51 Å", "move_over_0.5_Å": "1 O"}, "atoms_within_3.5_Å_xyz": "O -0.16 -0.44 0.38; O 0.16 0.44 -0.38; O 0.46 1.56 1.94; O -1.81 0.22 -1.96; O 2.29 -1.15 -0.75; In 0.91 -2.66 -1.04; O -1.16 -2.69 -0.75; O -2.69 1.01 0.98; In 2.21 2.04 0.62; In -1.60 0.58 2.71; In -2.34 2.06 -0.76; O -1.59 -1.87 2.36; O 1.08 3.14 -0.95", "its_own_atoms'_wavenumbers_cm⁻¹": [1532, 216, 209, 163, 148, 116], "formation_energy_eV": {"r²SCAN": 0.8, "HSE06": 1.25, "DD-PBE0": 1.24, "HISS": 1.22, "HSE06, relaxed": 1.19}, "to_add_for_a_free_energy_eV": {"against": "0.2 bar of O₂", "100 °C": 0.65, "250 °C": 0.89}}, {"charge": "−1", "starting_structures": "14", "it_is": "a superoxide ion", "bonds": ["O–O at 1.317 Å"], "its_anions": [{"atom": "O", "its_metals_(and_how_many_O_each_has)": "In at 2.24 Å (5 O), In at 2.35 Å (5 O)", "Bader_charge_e": -0.48, "spin": 0.37}, {"atom": "O", "its_metals_(and_how_many_O_each_has)": "In at 2.31 Å (5 O)", "Bader_charge_e": -0.29, "spin": 0.55}], "from_the_chosen_site_Å": 1.52, "film's_change": {"furthest_move": "O by 1.16 Å", "move_over_0.5_Å": "1 O", "bonds_made": "2 In–O"}, "atoms_within_3.5_Å_xyz": "O 0.28 0.51 -0.31; O -0.28 -0.51 0.31; In 1.43 2.02 0.87; In 0.23 -2.52 -0.69; O 2.07 -1.48 -0.64; O -0.27 1.57 2.29; In 1.93 0.39 -1.99; O -2.39 0.24 -1.55; O 0.29 1.29 -3.05; O -1.86 -2.74 -0.46; O 0.41 3.25 -0.72; O 2.81 1.72 -0.70; In 2.98 -1.14 1.32; In -1.18 -0.23 -3.26; O 0.16 -3.14 1.50", "its_own_atoms'_wavenumbers_cm⁻¹": [1195, 421, 306, 252, 230, 134], "highest_filled_Kohn–Sham_level,_where_it's_over_the_valence_edge_and_lies_at_the_defect,_from_the_conduction_edge_eV": {"r²SCAN": -0.75, "HSE06": -1.86, "DD-PBE0": -2.61, "HISS": -2.91, "HSE06, relaxed": -1.84}, "formation_energy_eV": {"r²SCAN": 0.43, "HSE06": 0.63, "DD-PBE0": 0.29, "HISS": -0.02, "HSE06, relaxed": 0.58}, "of_which_the_images'_correction_in_r²SCAN_eV": 0.07, "to_add_for_a_free_energy_eV": {"against": "0.2 bar of O₂", "100 °C": 0.71}}, {"charge": "−2", "starting_structures": "40", "it_is": "a peroxide ion", "bonds": ["O–O at 1.474 Å"], "its_anions": [{"atom": "O", "its_metals_(and_how_many_O_each_has)": "In at 2.14 Å (4 O), In at 2.20 Å (5 O)", "Bader_charge_e": -0.71}, {"atom": "O", "its_metals_(and_how_many_O_each_has)": "In at 2.14 Å (5 O), In at 2.31 Å (6 O)", "Bader_charge_e": -0.68}], "from_the_chosen_site_Å": 0.78, "film's_change": {"furthest_move": "O by 2.00 Å", "move_over_0.5_Å": "2 O", "bonds_broken": "1 In–O", "bonds_made": "1 In–O"}, "its_own_atoms'_wavenumbers_cm⁻¹": [905, 466, 437, 309, 265, 233], "highest_filled_Kohn–Sham_level,_where_it's_over_the_valence_edge_and_lies_at_the_defect,_from_the_conduction_edge_eV": {"r²SCAN": -0.45, "HSE06": -1.49, "DD-PBE0": -2.24, "HISS": -2.47, "HSE06, relaxed": -1.43}, "formation_energy_eV": {"r²SCAN": 0.52, "HSE06": 0.54, "DD-PBE0": -0.13, "HISS": -0.64, "HSE06, relaxed": 0.45}, "of_which_the_images'_correction_in_r²SCAN_eV": 0.32, "to_add_for_a_free_energy_eV": {"against": "0.2 bar of O₂", "100 °C": 0.76}}], "between_the_charges'_forms_in_r²SCAN_Å": {"0 and −1": 0.8, "0 and −2": 1.5, "−1 and −2": 0.8}, "levels_from_the_conduction_edge_eV": {"(0/−2)": {"r²SCAN": -0.14, "HSE06": -0.36, "DD-PBE0": -0.69, "HISS": -0.93, "HSE06, relaxed": -0.37}, "(0/−1)": {"r²SCAN": -0.36, "HSE06": -0.62, "DD-PBE0": -0.95, "HISS": -1.24, "HSE06, relaxed": -0.61}, "(−1/−2)": {"r²SCAN": 0.09, "HSE06": -0.1, "DD-PBE0": -0.42, "HISS": -0.62, "HSE06, relaxed": -0.13}}, "correlation_energy_U,_the_second_electron's_level_less_the_first's_eV": {"r²SCAN": 0.45, "HSE06": 0.52, "DD-PBE0": 0.53, "HISS": 0.61, "HSE06, relaxed": 0.49}, "stablest_of_these_charges_at_the_conduction_edge,_before_any_hop": {"r²SCAN": "−1", "HSE06": "−2", "DD-PBE0": "−2", "HISS": "−2", "HSE06, relaxed": "−2"}, "those_methods_agree_on_it": false, "note_on_the_runs": "A run of rough relaxations has up to four, with the time of all and the steps of the longest.", "run_times": ["rough r²SCAN relaxations of a search, in our DFT code, 8 runs (180 to 182 atoms): 44 to 3,009 s each on 8 vCPUs (AMD EPYC, Intel Xeon).", "rough r²SCAN relaxations of a search, in our DFT code, 27 runs (180 to 182 atoms): 106 to 2,999 s each on 4 vCPUs (AMD EPYC, Intel Xeon).", "relaxations with a learned potential, and not DFT, 2 runs (182 atoms): 7 to 10 s each on one shared H100.", "r²SCAN relaxation and single point, in our DFT code (182 atoms): 1,182 s on 16 vCPUs (Intel Xeon).", "single points in HSE06, DD-PBE0, HISS, with the search for lower states, in our DFT code, 3 runs (182 atoms): 64 to 251 s each on one H100.", "HSE06 relaxation and single point, in our DFT code, 3 runs (182 atoms): 36 to 72 s each on one H100.", "r²SCAN force constants by finite differences, in our DFT code, 4 runs (180 to 182 atoms): 315 to 1,455 s each on 8 vCPUs (AMD EPYC, Intel Xeon).", "r²SCAN relaxation and single point, in our DFT code, 3 runs (180 to 182 atoms): 233 to 1,309 s each on 8 vCPUs (AMD EPYC, Intel Xeon).", "the molecule O₂ in each method, in our DFT code (2 atoms): 43 s on one H200.", "single points in HSE06, DD-PBE0, HISS, with the search for lower states, in our DFT code (180 atoms): 1,654 s on 16 vCPUs (Intel Xeon).", "HSE06 relaxation and single point, in our DFT code (180 atoms): 451 s on 16 vCPUs (AMD EPYC).", "single points in r²SCAN, HSE06, DD-PBE0, HISS, with the search for lower states, in our DFT code (180 atoms): 11,593 s on 32 vCPUs (Intel Xeon).", "single points in HSE06, with the search for lower states, in our DFT code (180 atoms): 43 s on one H100."]}